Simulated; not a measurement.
{"series": "Adatoms on Au(111) under 1.5% of biaxial tension", "what_changes": "the adatom", "about": "These values are gathered from the members' own records, and the series may have further members that aren't given here. A pair of members is compared in the methods that have both. The methods disagree on it if two put it in opposite orders, each by more than any stated margin, and it's otherwise too close to tell if one is within that margin. Signs are counted likewise. A percentage is null where the mean size is within the margin. Agreement between methods doesn't show that they're right.", "quantities": [{"quantity": "barrier for hopping, in the easiest direction, in eV", "methods_and_checks": ["Plane-wave PAW in the DFT code. Sites and paths were searched on a learned potential that was corrected to each member's first method, and were converged in every semilocal one, while any hybrid's values are single points. A barrier for hopping is the highest saddle on the lowest route that was found from the adatom's lowest site to a copy of it, less that site's energy. On flat faces, mostly of metals, r²SCAN+rVV10's barriers have a median error of 26% against 87 measurements, which misses our mark of 20%. No strained, capped, alloyed or partly covered metal was among them."], "members": [{"member": "Al", "note": "Its own record lists a doubt, and the adatom is only metastable on the surface. A rearranged structure has an adsorption energy of -4.11 eV in r²SCAN+rVV10.", "r²SCAN+rVV10": 0.09, "PBEsol": 0.082, "RPBE": 0.088}, {"member": "Ti", "r²SCAN+rVV10": 0.05, "PBEsol": 0.108, "RPBE": 0.071}, {"member": "Mn", "r²SCAN+rVV10": 0.066, "PBEsol": 0.071, "RPBE": 0.055}, {"member": "Co", "r²SCAN+rVV10": 0.103, "PBEsol": 0.113, "RPBE": 0.079}, {"member": "Ni", "r²SCAN+rVV10": 0.097, "PBEsol": 0.16, "RPBE": 0.119}, {"member": "Cu", "r²SCAN+rVV10": 0.117, "PBEsol": 0.131, "RPBE": 0.095}, {"member": "Mo", "r²SCAN+rVV10": 0.061, "PBEsol": 0.067, "RPBE": 0.05}, {"member": "Ru", "r²SCAN+rVV10": 0.106, "PBEsol": 0.11, "RPBE": 0.088}, {"member": "Ag", "r²SCAN+rVV10": 0.092, "PBEsol": 0.105, "RPBE": 0.079}, {"member": "Ta", "note": "Its own record lists a doubt, and the adatom is only metastable on the surface.", "r²SCAN+rVV10": 0.144, "PBEsol": 0.165, "RPBE": 0.106}, {"member": "W", "note": "Its own record lists a doubt, and the adatom is only metastable on the surface. A rearranged structure has an adsorption energy of -5.17 eV in r²SCAN+rVV10.", "r²SCAN+rVV10": 0.092, "PBEsol": 0.138, "RPBE": 0.103}, {"member": "Ir", "note": "Its own record lists a doubt.", "r²SCAN+rVV10": 0.12, "PBEsol": 0.166, "RPBE": 0.13}, {"member": "Pt", "r²SCAN+rVV10": 0.201, "PBEsol": 0.201, "RPBE": 0.169}, {"member": "Au", "r²SCAN+rVV10": 0.152, "PBEsol": 0.157, "RPBE": 0.132}], "agreement": {"margin": 0.02, "all methods": {"on_each_member's_sign": {"agree": 14, "disagree": 0}, "on_each_pair's_order": {"agree": 47, "disagree": 2, "too_close_to_tell": 42}}, "PBEsol against r²SCAN+rVV10": {"on_each_member's_sign": {"agree": 14, "disagree": 0}, "on_each_pair's_order": {"agree": 53, "disagree": 1, "too_close_to_tell": 37}, "mean_difference": 0.0202, "mean_absolute_difference_as_percent_of_the_mean_size": 20.1, "mean_absolute_difference_in_changes_between_members_as_percent_of_their_mean_size": 57.6}, "RPBE against r²SCAN+rVV10": {"on_each_member's_sign": {"agree": 14, "disagree": 0}, "on_each_pair's_order": {"agree": 50, "disagree": 1, "too_close_to_tell": 40}, "mean_difference": -0.00907, "mean_absolute_difference_as_percent_of_the_mean_size": 17.1, "mean_absolute_difference_in_changes_between_members_as_percent_of_their_mean_size": 49.8}}}, {"quantity": "barrier for exchange with a surface atom, in eV", "methods_and_checks": ["Plane-wave PAW in the DFT code. Sites and paths were searched on a learned potential that was corrected to each member's first method, and were converged in every semilocal one, while any hybrid's values are single points. In an exchange the adatom takes a surface atom's place, and that atom becomes the adatom. On flat faces, mostly of metals, r²SCAN+rVV10's barriers have a median error of 26% against 87 measurements, which misses our mark of 20%. No strained, capped, alloyed or partly covered metal was among them."], "members": [{"member": "Al", "note": "Its own record lists a doubt, and the adatom is only metastable on the surface. A rearranged structure has an adsorption energy of -4.11 eV in r²SCAN+rVV10.", "r²SCAN+rVV10": 0.162, "PBEsol": 0.263, "RPBE": 0.034}, {"member": "Ti", "r²SCAN+rVV10": 0.257, "PBEsol": 0.295, "RPBE": 0.075}, {"member": "Mn", "r²SCAN+rVV10": 0.504, "PBEsol": 0.598, "RPBE": 0.23}, {"member": "Co", "r²SCAN+rVV10": 0.662, "PBEsol": 0.707, "RPBE": 0.348}, {"member": "Ni", "r²SCAN+rVV10": 0.565, "PBEsol": 0.809, "RPBE": 0.42}, {"member": "Cu", "r²SCAN+rVV10": 0.702, "PBEsol": 0.831, "RPBE": 0.448}, {"member": "Mo", "r²SCAN+rVV10": 0.568, "PBEsol": 0.487, "RPBE": 0.236}, {"member": "Ru", "r²SCAN+rVV10": 0.713, "PBEsol": 0.662, "RPBE": 0.389}, {"member": "Ta", "note": "Its own record lists a doubt, and the adatom is only metastable on the surface.", "r²SCAN+rVV10": 0.124, "PBEsol": 0.227, "RPBE": 0.02}, {"member": "W", "note": "Its own record lists a doubt, and the adatom is only metastable on the surface. A rearranged structure has an adsorption energy of -5.17 eV in r²SCAN+rVV10.", "r²SCAN+rVV10": 0.229, "PBEsol": 0.244, "RPBE": 0.078}, {"member": "Ir", "note": "Its own record lists a doubt.", "r²SCAN+rVV10": 0.579, "PBEsol": 0.73, "RPBE": 0.387}], "agreement": {"margin": 0.02, "all methods": {"on_each_member's_sign": {"agree": 10, "disagree": 0, "too_close_to_tell": 1}, "on_each_pair's_order": {"agree": 41, "disagree": 6, "too_close_to_tell": 8}}, "PBEsol against r²SCAN+rVV10": {"on_each_member's_sign": {"agree": 11, "disagree": 0}, "on_each_pair's_order": {"agree": 43, "disagree": 6, "too_close_to_tell": 6}, "mean_difference": 0.0716, "mean_absolute_difference_as_percent_of_the_mean_size": 20.8, "mean_absolute_difference_in_changes_between_members_as_percent_of_their_mean_size": 41.6}, "RPBE against r²SCAN+rVV10": {"on_each_member's_sign": {"agree": 10, "disagree": 0, "too_close_to_tell": 1}, "on_each_pair's_order": {"agree": 44, "disagree": 3, "too_close_to_tell": 8}, "mean_difference": -0.218, "mean_absolute_difference_as_percent_of_the_mean_size": 47.4, "mean_absolute_difference_in_changes_between_members_as_percent_of_their_mean_size": 38.7}}}, {"quantity": "adsorption energy, in eV", "methods_and_checks": ["Plane-wave PAW in the DFT code. Sites and paths were searched on a learned potential that was corrected to each member's first method, and were converged in every semilocal one, while any hybrid's values are single points. An adsorption energy is from the clean slab and the free atom, and is negative where the atom binds. Against 26 measured adsorption energies of metal atoms, nearly all on metals, r²SCAN+rVV10's median error is 26% (0.53 eV; always guessing the measured median gives 15%), and it binds too strongly in 21. That misses our mark of 10%."], "members": [{"member": "Al", "note": "Its own record lists a doubt, and the adatom is only metastable on the surface. A rearranged structure has an adsorption energy of -4.11 eV in r²SCAN+rVV10.", "r²SCAN+rVV10": -3.691, "PBEsol": -3.838, "RPBE": -3.069}, {"member": "Ti", "r²SCAN+rVV10": -3.751, "PBEsol": -4.425, "RPBE": -3.448}, {"member": "Mn", "r²SCAN+rVV10": -2.93, "PBEsol": -3.133, "RPBE": -2.264}, {"member": "Co", "r²SCAN+rVV10": -3.221, "PBEsol": -3.391, "RPBE": -2.43}, {"member": "Ni", "r²SCAN+rVV10": -3.123, "PBEsol": -3.622, "RPBE": -2.587}, {"member": "Cu", "r²SCAN+rVV10": -3.147, "PBEsol": -3.093, "RPBE": -2.255}, {"member": "Mo", "r²SCAN+rVV10": -2.605, "PBEsol": -2.991, "RPBE": -2.111}, {"member": "Ru", "r²SCAN+rVV10": -3.397, "PBEsol": -3.829, "RPBE": -2.668}, {"member": "Ag", "r²SCAN+rVV10": -2.616, "PBEsol": -2.514, "RPBE": -1.691}, {"member": "Ta", "note": "Its own record lists a doubt, and the adatom is only metastable on the surface.", "r²SCAN+rVV10": -4.712, "PBEsol": -5.312, "RPBE": -4.029}, {"member": "W", "note": "Its own record lists a doubt, and the adatom is only metastable on the surface. A rearranged structure has an adsorption energy of -5.17 eV in r²SCAN+rVV10.", "r²SCAN+rVV10": -3.254, "PBEsol": -3.837, "RPBE": -2.811}, {"member": "Ir", "note": "Its own record lists a doubt.", "r²SCAN+rVV10": -3.802, "PBEsol": -4.486, "RPBE": -3.188}, {"member": "Pt", "r²SCAN+rVV10": -4.334, "PBEsol": -4.531, "RPBE": -3.439}, {"member": "Au", "r²SCAN+rVV10": -3.108, "PBEsol": -2.995, "RPBE": -2.086}], "agreement": {"margin": 0.02, "all methods": {"on_each_member's_sign": {"agree": 14, "disagree": 0}, "on_each_pair's_order": {"agree": 79, "disagree": 7, "too_close_to_tell": 5}}, "PBEsol against r²SCAN+rVV10": {"on_each_member's_sign": {"agree": 14, "disagree": 0}, "on_each_pair's_order": {"agree": 81, "disagree": 4, "too_close_to_tell": 6}, "mean_difference": -0.308, "mean_absolute_difference_as_percent_of_the_mean_size": 10.2, "mean_absolute_difference_in_changes_between_members_as_percent_of_their_mean_size": 48.8}, "RPBE against r²SCAN+rVV10": {"on_each_member's_sign": {"agree": 14, "disagree": 0}, "on_each_pair's_order": {"agree": 81, "disagree": 6, "too_close_to_tell": 4}, "mean_difference": 0.687, "mean_absolute_difference_as_percent_of_the_mean_size": 20.2, "mean_absolute_difference_in_changes_between_members_as_percent_of_their_mean_size": 35.3}}}]}